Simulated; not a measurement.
{"formula": "SrFeGa3", "space_group": "Pm-3m", "property": "Bader charges", "method": {"name": "r²SCAN, with Bader's analysis of the density", "program": "our DFT code", "known_error": "In our tests on over 100 crystals, our DFT code's and VASP's mean charges of an element differed by 0.01 e in the median, and by about 0.3 e at most, in perchlorates, where our DFT code's match a calculation with all the electrons."}, "notes": ["A Bader charge is not an oxidation state: in a salt it's usually smaller, and in an alloy it also counts how the atoms share the space.", "Our own script averages the atoms' charges, and gives any maximum of the density on a bond between two like atoms of a non-metal or metalloid to those atoms.", "Electrons between the atoms, as in an electride, count as an atom's unless the density has a maximum there.", "The remaining notes are on the crystal's structure and ground state.", "r²SCAN puts the magnetic metals Cr, Fe and Co too low in energy beside many of their compounds, so one that has been made can seem unstable, most of all where that element is among its competing phases.", "r²SCAN can give a metal moments that are too large, or that the real one lacks, and can choose the wrong order."], "structure": {"cell": {"a": 4.655}, "sites": [["Sr", "1a", 0, 0, 0], ["Fe", "1b", 0.5, 0.5, 0.5], ["Ga", "3c", 0, 0.5, 0.5]], "relaxed_in": "r²SCAN", "starting_structure": "a calculated one from the Alexandria database"}, "values": {"mean_charges_e": {"Sr": 1.29, "Fe": -0.38, "Ga": -0.3}, "mean_basin_volumes_Å3": {"Sr": 19.4, "Fe": 14.6, "Ga": 22.3}}, "ground_state": {"method": "r²SCAN", "program": "our DFT code", "energy_above_hull_meV_per_atom": 154, "magnetic_order": "antiferromagnetic"}, "run_times": {"this_property": ["Our DFT code, r²SCAN single point with Bader charges (10 atoms, 432 k-points, spin-polarised): 35 s on 4 vCPUs (AMD EPYC)."]}}